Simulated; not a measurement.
{"formula": "Sc2MgIr4Ga", "space_group": "P4/mmm", "property": "phonon-limited electrical resistivity", "method": {"name": "Harmonic phonons and their coupling to the electrons by linear response in PBEsol, with spin–orbit coupling, and then the Boltzmann equation, whose result our own script scales to the converged plasma energy", "program": "dft", "known_error": "In our tests on 16 heavy metals it gave 0.6 to 1.3 times the measured resistivities, and typically 0.85 times."}, "notes": ["The mesh of phonons stands for a supercell 12 Å wide. The electrons' smearing of 0.4 eV, with which the phonons were calculated, can hide a weak charge-density wave. For the sums over the Fermi surface, the phonons and their coupling were interpolated onto a much denser mesh.", "The resistivity that is given without an axis is the inverse of the conductivity's mean over directions, the mean free path is a mean too, and the plasma energy a root mean square.", "The mean free path isn't scaled to the converged plasma energy, and its convergence with the mesh for the Fermi surface wasn't checked. With an eighth of the points on the mesh for the Fermi surface, the resistivity comes out within 1%, and the wire's differs by under 1%. The full mesh's density of states is within 3% of the converged one. The phonons' own mesh wasn't refined. At q = (0.5, 0, 0), q = (0.5, 0, 0.5), q = (0.5, 0.5, 0) and q = (0.5, 0.5, 0.5) in the reciprocal axes of the cell that is given, where a distortion would double the primitive cell, the phonons are merely interpolated, so an instability there could be missed.", "In our tests on 19 superconductors, which were without spin–orbit coupling, λ in PBEsol missed the value inferred from experiment by a factor of 1.4 on average.", "It's in PBEsol since we don't run r²SCAN's linear response with spin–orbit coupling."], "caution": "Some of these results are doubtful; see the notes after them.", "values": {"resistivity_300K_microohm_cm": 8.3, "resistivity_by_axis_300K_microohm_cm": {"a": 8.1, "c": 8.8}, "resistivity_rise_300K_percent_per_K": 0.36, "resistivity_77K_microohm_cm": 1.4, "resistivity_of_8nm_wire_along_best_of_three_axes_300K_microohm_cm": 24, "current_weighted_mean_free_path_300K_nm": 20, "drude_lifetime_300K_fs": 28, "electronic_thermal_conductivity_by_wiedemann_franz_300K_W_per_m_K": 88, "plasma_energy_eV": 4.6, "plasma_energy_by_axis_eV": {"a": 4.6, "c": 4.5}, "root_mean_square_fermi_speed_1e6_m_per_s": 0.62, "states_of_both_spins_at_fermi_level_per_eV_per_atom": 0.31, "electron_phonon_coupling_lambda": 0.15, "transport_electron_phonon_coupling": 0.15, "phonon_energy_below_which_half_of_the_transport_coupling_lies_meV": 14, "phonon_energy_below_which_half_of_the_resistivity_at_77K_lies_meV": 13}, "structure": {"cell": {"a": 4.426, "c": 6.259}, "sites": [["Sc", "1a", 0, 0, 0], ["Sc", "1d", 0.5, 0.5, 0.5], ["Mg", "1b", 0, 0, 0.5], ["Ir", "4i", 0, 0.5, 0.245], ["Ga", "1c", 0.5, 0.5, 0]], "relaxed_in": "r²SCAN", "starting_structure": "a calculated one from the Open Quantum Materials Database"}, "ground_state": {"method": "r²SCAN", "program": "dft", "energy_above_hull_meV_per_atom": 4, "magnetic_order": "none"}, "notes_on_the_results": {"notes": ["The values aren't for the structure given, but for the one to which it relaxes again in PBEsol without spin–orbit coupling, where its volume is 1.5% smaller.", "In μΩ cm, the resistivity is 1207 times the transport coupling, λ_tr, over the square of the plasma energy in eV, times 0.95 for how fully 300 K excites the phonons, and times 1.00 for the rest: the current favours the states that scatter least, and the bands change within kT of the Fermi level. The rise with temperature and the value at 77 K are by Ziman's formula, which at 77 K lay 10 to 80% above the full Boltzmann equation in our tests.", "The wire is a square one along c, the best of three directions at right angles, whose walls scatter every electron diffusely. Wires in other directions may differ: in our two tests on cubic metals, they gave up to 7% more in NiAl, and about twice as much in ReO₃."]}, "run_times": {"this_property": ["PBEsol single point, 2 runs (8 atoms): 4 s (72 k-points) and 10 s (720 k-points) on 4 vCPUs (Intel Xeon).", "PBEsol relaxation (8 atoms, 294 k-points, 5 steps): 10 s on 4 vCPUs (Intel Xeon).", "PBEsol+SOC DFPT electron–phonon coupling with its ground state, Boltzmann resistivity and Eliashberg equations (8 atoms, 486 k-points, 18-point q-mesh, 9,216-point fine k- and q-mesh): 32 min on 60 vCPUs (Intel Xeon).", "Together these used 32 vCPU-hours."]}}